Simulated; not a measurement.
{"formula": "InGaAl2O6", "space_group": "C2/c", "property": "relaxed structure and formation energy", "method": {"name": "r²SCAN", "program": "dft", "known_error": "On oxides and halides in our tests, it missed measured formation enthalpies by 0.07 eV per atom and volumes by 1% on average. Its competing phases and elements may have used any of our builds. Put on one zero, their energies agreed within 0.13 meV per atom in nine of ten, but about one magnetic run in fifty ended in another state."}, "notes": ["A learned potential took the relaxation's first steps, and DFT finished it. No distortion of lower symmetry was looked for, except any that an order of spins or orbitals brings, so the crystal may be unstable against one.", "The hull is built from a list of measured and predicted phases of these elements, in the same method. Most of those were relaxed by a learned potential and then loosely by DFT, which in a few left the potential's cell as it was.", "A label such as O1 counts that element's sites, in the structure's order.", "Our list of phases has no other structure of this formula, so none was compared.", "The gap of an oxide of Zn, Cd, In or tetravalent Sn in r²SCAN is often half the real one."], "values": {"formation_energy_eV_per_atom": -2.535, "energy_above_hull_meV_per_atom": 104, "cohesive_energy_eV_per_atom": 5.48, "band_gap_eV": 2.48, "gap_is_direct": true, "least_direct_gap_eV": 2.48, "density_g_per_cm3": 4.79, "volume_Å3_per_atom": 11.58, "magnetic_order": "none", "dimensions_of_bonding": 3, "is_polar": false, "nearest_neighbours_Å": {"Al–O": 1.76, "Ga–O": 1.83, "In–O": 2.21}, "neighbours": {"In": "6 O (4 at 2.21 and 2 at 2.28 Å)", "Ga": "4 O (2 at 1.83 and 2 at 1.89 Å) [GaO₄, with angles of 93, 96, 111 and 145°]", "Al": "5 O at 1.76 to 1.99 Å [AlO₅ trigonal bipyramid]", "O1": "1 Al at 1.81 Å, 1 Ga at 1.83 Å (Al–O–Ga 124°) and 1 In at 2.21 Å", "O2": "3 Al (1 at 1.76, 1 at 1.77 and 1 at 1.99 Å, the nearest two 135° apart)", "O3": "1 Al at 1.88 Å, 1 Ga at 1.89 Å (Al–O–Ga 123°) and 2 In at 2.21 and 2.28 Å"}, "shortest_distances_of_other_pairs_Å": {"Al–Al": 2.78, "In–Ga": 3.03, "Ga–Al": 3.2, "In–Al": 3.49, "In–In": 3.56}, "lowest_mixture_of_other_formulas": [{"formula": "Al2O3", "space_group": "R-3c", "share_of_atoms": 0.5, "formation_energy_eV_per_atom": -3.308, "structure_is_from": "the Materials Project"}, {"formula": "InGaO3", "space_group": "P6_3/mmc", "share_of_atoms": 0.5, "formation_energy_eV_per_atom": -1.971, "structure_is_from": "the Materials Project"}], "energy_above_that_mixture_meV_per_atom": 104}, "structure": {"cell": {"a": 8.796, "b": 10.137, "c": 5.746, "beta": 115.26}, "sites": [["In", "4e", 0, 0.1039, 0.25], ["Ga", "4e", 0, 0.8022, 0.25], ["Al", "8f", 0.1332, 0.4234, 0.1808], ["O", "8f", 0.109, 0.252, 0.0839], ["O", "8f", 0.1161, 0.4431, 0.4733], ["O", "8f", 0.1305, 0.073, 0.6706]], "relaxed_in": "r²SCAN", "before_relaxation": {"source": "a calculated one from the Alexandria database", "space_group": "C2/c", "cell": {"a": 8.922, "b": 10.272, "c": 5.816, "beta": 115.25}, "sites": [["In", "4e", 0, 0.1041, 0.25], ["Ga", "4e", 0, 0.8022, 0.25], ["Al", "8f", 0.1327, 0.4238, 0.1803], ["O", "8f", 0.1078, 0.253, 0.0829], ["O", "8f", 0.1162, 0.4448, 0.4716], ["O", "8f", 0.1308, 0.0735, 0.6706]]}}, "notes_on_the_results": {"notes": ["Through its 6 O, In shares edges with 2 In and 3 Ga, and corners with 6 Al. Through its 4 O, Ga shares edges with 3 In, and corners with 4 Al. Through its 5 O, Al shares edges with 2 Al, and corners with 3 In, 2 Ga and 2 Al (Al–O–Al 135°).", "The formation energy is relative to tetragonal In, α-Ga, fcc Al and O₂ molecules.", "No moments survive from a start with parallel spins.", "The band gap is direct, at Γ."]}, "run_times": {"relaxation_and_ground_state": ["The learned potential PET-MAD, first guess at the structure, which DFT may not use (20 atoms): 13 s on 4 vCPUs (Intel Xeon).", "r²SCAN single point (20 atoms, 36 k-points, spin-polarised): 3 s on one H100 GPU.", "r²SCAN single point (20 atoms, 175 k-points): 15 s on 4 vCPUs (AMD EPYC 9R45).", "r²SCAN relaxation (20 atoms, 36 k-points, 5 steps): 18 s on 4 vCPUs (Intel Xeon Platinum 8488C).", "r²SCAN single point with band energies, 2 runs (20 atoms, 36 k-points): 6 s (bands at 13 k-points) and 11 s (bands at 92 k-points) on 16 vCPUs (Intel Xeon).", "Together these used 7.6 vCPU-minutes and 3 s of an H100."]}}